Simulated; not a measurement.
{"material": "amorphous Ca₃₈B₃₇Si₂₅ oxide", "nominal_atomic_percent": {"B": 15.2, "Ca": 15.61, "O": 58.93, "Si": 10.27}, "how_its_cells_were_made": "The learned potential PET-MAD-S 1.6 cooled 6 melts of about 99 atoms (starting temperature 3600 to 4300 K) at 100 to 120 K/ps, with its pressure corrected to DFT's, to 45% of their starting temperature, and then to 300 K in a few ps. VASP, in r²SCAN+rVV10 without spin, then relaxed each glass's atoms and volume at 0 K. Springs kept the hot anions from pairing. So fast a quench leaves more disorder than a real glass has, and the composition may really crystallise or unmix.", "caution": "Some of these results are doubtful; see the notes after them.", "cells": 6, "density": {"method": "The volume that VASP's r²SCAN+rVV10 gave after the learned potential's quench.", "known_error": "It was 4% from the measured density (root mean square) in 45 oxide glasses and dense films.", "g_per_cm3": 2.6}, "thermal_conductivity": {"method": "Calculated by the harmonic theory of Allen and Feldman, in r²SCAN+rVV10 without spin, by our plane-wave PAW DFT code. That relaxed each cell's atoms again at its volume, to 0.003 eV/Å, and found its force constants by perturbation theory, at 500 eV and Γ. They were interpolated to 4×4×4 wavevectors, with the long-ranged forces of the Born charges. A mode's diffusivity sums its couplings to the others by the heat flux, and we gave that sum's delta function a Gaussian's standard deviation of 1.3 to 1.4 meV, which is four spacings of the lower half of the modes. The modes have Bose–Einstein statistics, and the structure is frozen at every temperature. Anharmonicity, the long free paths of sound waves, any electrons' heat and a film's interfaces are left out.", "known_error": "It usually reads low, and it failed its check on films. For about 55 bulk oxide glasses at room temperature, it gave a median 0.8 of the measured value, and 0.65 to 1.1 for eight in ten. About a quarter of those were measured as diffusivities, which we multiplied by our own heat capacities. For 19 oxide and nitride films the median was 0.8 too, but that range was 0.5 to 1.6, and it predicted the changes between one laboratory's films no better than assuming none. In–Zn and In–Ga–Zn oxides read 0.45 to 0.75, and no oxide of Hf or Zr could be checked. Other temperatures are nearly unchecked, and the cold values can be much lower still, as Si₃N₄'s was at 100 K.", "numerical_tests": "In tests on three to fourteen oxide cells each, other k-points, a higher cutoff or HSE06 moved the value at 300 K by under 2%. Twice the atoms moved Al₂O₃'s by 2%, and SiO₂'s by −1 ± 8%. VASP's force constants, with our own sum, agreed within 3% in two cells.", "cautions": ["Some of these results are doubtful; see the notes after them."], "at_300_k_w_per_m_k": 0.7, "its_standard_error_over_the_cells": 0.02, "by_cell_at_300_k_w_per_m_k": {"1": 0.771, "2": 0.688, "3": 0.715, "4": 0.685, "5": 0.704, "6": 0.636}, "thermal_diffusivity_at_300_k_mm2_per_s": 0.347, "by_temperature_w_per_m_k": {"100 K": 0.412, "150 K": 0.539, "200 K": 0.615, "250 K": 0.664, "300 K": 0.7, "400 K": 0.747, "500 K": 0.777, "600 K": 0.797}, "notes_on_the_results": {"cautions": ["In cells 1 and 3, some interpolated modes away from Γ are imaginary, and are left out."]}}, "minimum_thermal_conductivity": {"method": "Cahill and Pohl's formula, for comparison, with the speeds of sound from Voigt's averages of VASP's r²SCAN+rVV10 elastic constants. For those a learned potential proposed how the ions follow a strain.", "known_error": "For about 75 oxides and nitrides, the value at 300 K was a median 1.0 times the measured one, and 0.7 to 1.6 for eight in ten. Such cells' Young's moduli average about a fifth under the measured ones, so the speeds are probably a tenth low.", "longitudinal_and_transverse_speeds_km_per_s": [5.63, 3.06], "at_300_k_w_per_m_k": 1.0, "at_high_temperature_w_per_m_k": 1.2}, "thermodynamics": {"method": "Our harmonic sums over the same r²SCAN+rVV10 modes of our DFT code, at constant volume.", "known_error": "They weren't checked against measurements. They leave out anharmonicity, expansion, the glass transition and the configurational entropy.", "heat_capacity_j_per_g_k": {"100 K": 0.314, "150 K": 0.471, "200 K": 0.594, "250 K": 0.693, "300 K": 0.774, "400 K": 0.897, "500 K": 0.982, "600 K": 1.04}, "vibrational_entropy_at_300_k_j_per_k_and_mole_of_atoms": 16.1, "zero_point_energy_mev_per_atom": 98.7}, "vibrations": {"method": "Our sums over the same harmonic r²SCAN+rVV10 modes and Allen–Feldman diffusivities of our DFT code, with the cells pooled. A participation ratio is 1 where all atoms share a mode's energy equally.", "known_error": "They weren't checked against measurements. In four cells of various glasses, VASP's wavenumbers agreed within about 5 cm⁻¹ (root mean square). So small a cell describes the lowest band poorly, and overstates a localised mode's participation ratio.", "columns": ["per cent of the modes", "their mean diffusivity in mm²/s", "per cent of the conductivity at 300 K", "their mean participation ratio at Γ", "per cent of the infrared intensity at Γ, by the Born charges of every cell"], "by_wavenumber_per_cm": {"0 to 100": [6.5, 0.747, 22.1, 0.39, 0.4], "100 to 200": [16.1, 0.5, 35.3, 0.39, 2.6], "200 to 300": [14.8, 0.379, 22.9, 0.35, 6.4], "300 to 400": [11.5, 0.234, 9.9, 0.33, 5.9], "400 to 500": [8.6, 0.163, 4.5, 0.3, 5.2], "500 to 600": [7.1, 0.112, 2.1, 0.24, 4.1], "600 to 700": [5.5, 0.068, 0.8, 0.16, 2.9], "700 to 800": [5.7, 0.078, 0.8, 0.14, 4.2], "800 to 900": [3.1, 0.058, 0.2, 0.12, 4.5], "900 to 1000": [5.1, 0.082, 0.4, 0.12, 11.9], "1000 to 1100": [5.3, 0.117, 0.5, 0.13, 12.6], "1100 to 1200": [3.2, 0.136, 0.2, 0.1, 10.6], "1200 to 1300": [2.0, 0.12, 0.1, 0.08, 6.4], "1300 to 1400": [2.0, 0.094, 0.1, 0.05, 8.4], "1400 to 1500": [2.5, 0.19, 0.1, 0.07, 11.7], "1500 to 1600": [0.7, 0.053, 0.0, 0.03, 1.8], "1900 to 2000": [0.1, 0.044, 0.0, 0.02, 0.3]}}, "dielectric_response": {"method": "Perturbation theory in r²SCAN+rVV10 by our DFT code, on a shifted 2×2×2 mesh, with the ions' part from the harmonic modes at Γ. One soft mode can dominate that part in a cell, so these are medians over every cell.", "known_error": "These weren't themselves checked against measurements. In 356 oxide cells both constants were a median 2% above those of a method in VASP, whose static constant erred by about 25% against measured oxides. That one was 1.6 to 1.8 times too high for five of nine films with much La or Zr, and only 0.4 to 0.6 of the four highest measured constants, those of Nb₂O₅, SrTa₂O₆, LaLuO₃ and a bismuth borate.", "electronic_dielectric_constant": 2.6, "static_dielectric_constant": 7.15, "mean_born_charges_e": {"B": 2.13, "Ca": 2.36, "O": -1.71, "Si": 3.11}}, "notes_on_the_results": {"caution": ["In these cells, as last relaxed in r²SCAN+rVV10 by our DFT code, boron has only two neighbours within 2 Å at 1 of 90 sites. The learned potential's fast quench often leaves such atoms, which a real glass needn't have. In r²SCAN+rVV10, cells with them typically have a harmonic mode at 1,800 to 2,100 cm⁻¹, which cells without them lack."]}, "run_times": ["r²SCAN+rVV10 relaxation, perturbation theory with a field and Allen–Feldman sums in our DFT code, 6 runs (95 to 102 atoms): 348 to 506 s each on 16 vCPUs (AMD EPYC)."]}